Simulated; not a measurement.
{"title": "CF₃• taking H from (*Ge)₃GeH, on Ge(111), with one H on each top Ge atom", "sort": "abstraction by a radical", "process": "chemical etching, by neutral molecules or atoms in a vacuum, with no ions, light or solvent", "equation": "(*Ge)₃GeH + CF₃(g) → (*Ge)₃Ge• + CHF₃(g)", "notation": "A star marks an atom that is bound to the rest of the solid, a dot a dangling bond, and (g) one molecule or atom in the gas.", "surface": "Ge(111), with one H on each top Ge atom.", "molecules": ["CF₃, trifluoromethyl radical"], "series": [{"series": "A radical takes an atom from the surface (the surface: Ge(111), with one H on each top Ge atom; the site: 1; the bond: to H; the atom's end groups: H; the atom's bonds to the solid: 3)", "what_changes": "the etchant", "here": "CF₃"}, {"series": "A radical takes an atom from the surface (the etchant: CF₃; the atom's end groups: H; the atom's bonds to the solid: 3; the kind of bond: an end group's)", "what_changes": "the surface and its site", "here": "Ge(111), with one H on each top Ge atom; site 1; (*Ge)₃GeH; bond to H"}], "method": {"slab": "The slab was cut from the bulk crystal, with 3 bilayers and an H-capped back. The lowest bilayer and its H are held. For this record DFT relaxed all but the 27 held atoms of the slab's 72 (Ge₅₄H₁₈), in a periodic cell of 12.00 by 12.00 Å at 120° (1.25 nm²) that is 27.5 Å high. The cell's sides and the held atoms' places were set beforehand, with our DFT code, another plane-wave PAW code.", "dft": "Plane-wave PAW DFT in VASP 6.6.1, with a cutoff of 500 eV, a 2×2 mesh of k-points shifted from Γ by 0.5 and 0.5 of a step, Gaussian smearing of 0.01 eV and a dipole correction. Each gas is one molecule in a box, at the same cutoff. The PAW datasets are VASP's C_GW_new, F_GW_new, Ge_GW, Ge_d and H_GW, whose projectors are applied in real space on slabs. Of an element's two, the one with the d shell as valence is for its atoms in the bonds that the search named, those that leave, those bound to N, O or F before the step, and a gas's. Structures were converged on r²SCAN+rVV10's own forces, to 0.045 eV/Å unless a doubt says otherwise, by our optimiser, in which a learned potential only chooses the next point. Each energy is then a single point from a fresh start, with its total moment held at a whole number. Where a closed shell on a slab had orbitals that polarise easily, or a narrow gap, a start with opposed moments was tried too, and a triplet if that won, if the gap was narrow or, in r²SCAN+rVV10, if one atom had filled and empty levels close together. A molecule with a small gap was tried at other total moments. Other methods began from r²SCAN+rVV10's moments, and on a slab kept an open shell's total. The lowest state is given, and that search can miss a lower one. The values in HSE06-D3(BJ), rev-vdW-DF2 and RPBE are such single points on r²SCAN+rVV10's structures, and not those methods' own minima or saddles. RPBE has no dispersion term, so can put a state that dispersion binds, as it does a large adsorbed molecule, far too high. Short launches in RPBE start each run, seed its spins, and print the charges of r²SCAN+rVV10's orbitals, which they then hold still. Their energies and forces, of which VASP can warn, aren't used. HSE06's exact exchange is on VASP's coarser grid (PRECFOCK = Fast), which by an estimate puts about 1% of such cases off by 0.02 to 0.05 eV, or over 10% of a small value.", "search": "Paths were searched with the potential PET-MAD (PET-MAD-S 1.6, learned from r²SCAN without spin), with D3(BJ) added. From 1 choice of reacting atoms it relaxed 80 poses with the bonds half made, tried to climb from 16 of them to saddles, and drove the bonds from 10 other starts, and found 10 paths, repeats included. One of the lowest paths was then tried in DFT. A lower path, or another reaction altogether, may exist. Any barrier between the gas and the path's start wasn't searched for in DFT. Beside those counts, a second search from 31 new starts, with another learned potential, offered DFT one further path. The lowest product was also sought by a second search, from new starts.", "clusters": "A value “on a cluster” is the slab's in HSE06-D3(BJ), plus the named method's less HSE06-D3(BJ)'s on CH10F3Ge4, which is cut from each structure around the reacting atoms, with H on its 9 cut bonds. A gas is its own cluster. Those runs are PySCF's, all-electron and scalar-relativistic (X2C), with density fitting and no counterpoise correction. The functionals are in x2c-TZVPPall with added diffuse functions, and the VV10 and rVV10 terms are evaluated on densities that were converged without them. Whatever the cluster leaves out, such as most of a molecule's binding by dispersion, stays the hybrid's. As a test of the cut, the change from r²SCAN+rVV10 to HSE06-D3(BJ) in the reaction energy differs by 0.00 eV between cluster and slab, or 0% of that value. In six steps of deposition, ωB97M-V's values on a cluster lay a mean 0.07 eV (6%) from its values on the whole slab in our DFT code, mostly binding more, and 0.19 eV (25%) for one adsorption.", "zero_point_terms": "They are harmonic, from the vibrations of 9 atoms at and around the reacting bonds, with all the others held. DFT's are from central differences of 0.03 Å, which soften the turning of an X–H, so that a free H₂'s or HF's reads up to about 200i cm⁻¹. "}, "known_errors": ["For five abstractions of H from silanes and germane by H or Br atoms in the gas, whose measured activation energies are 0.03 to 0.22 eV, r²SCAN+rVV10 and HSE06-D3(BJ) gave no barrier, and CCSD(T) on r²SCAN+rVV10's paths was 67% too low, so all missed our mark. These checks, and any counts of repeated searches, are from calculations in our DFT code, another code. The quickest 26 of 28 steps that were searched afresh in both codes had the same sort of outcome, though in one a search found only a part of the path. Their r²SCAN+rVV10 barriers and other energies differed by a mean 0.018 eV (under 2%), and by at most 0.05 eV but for two reaction energies (0.13 and 0.28 eV), whose searches probably found different products. The other 2 weren't compared.", "In a random 44 steps with a whole barrier, a harder search from another seed moved that by a mean 0.04 eV (3%), and lowered no highest saddle by over 0.05 eV, but in two it found only a barrier 0.3 or 0.5 eV (5 or 48%) higher. Of eight with a partial or stray path, it lowered one by 1.05 eV (75% of those barriers' mean). Of 11 with no barrier, it gave a saddle in one. ", "Energies are electronic ones, extrapolated to no smearing, with no zero-point, thermal or entropy terms and no spin–orbit coupling. They hold for this slab and coverage, and the slab's size wasn't varied for this case."], "doubts": ["Semilocal DFT spreads an unpaired electron too widely, which usually lowers a radical's barriers, and can remove them."], "reacting_bonds": {"mechanism_searched": "The radical takes H from Ge, and leaves with it.", "site_and_mechanism": "directly", "bonds_to_form": ["C73–H64"], "bonds_to_break": ["Ge46–H64"]}, "outcome": "No barrier was found along this path. DFT followed it downhill to the reacted state. It starts 0.10 eV below the reactants apart, with the gas's nearest atom 2.7 Å from one of the surface's. The gas can also stay whole, as the adsorbed complex, and the barrier from that is unknown. The step's largest rise is from the path's end to the products apart.", "values": [{"quantity": "barrier from the path's start to its end", "definition": "No saddle was found, in r²SCAN+rVV10. The other methods didn't test that.", "eV": {"r²SCAN+rVV10": 0.0}}, {"quantity": "largest rise", "definition": "Each method's own largest rise from one state to a later one, between the reactants and the products, among the states that it calculated. In r²SCAN+rVV10 it's from the path's end to the products apart.", "eV": {"r²SCAN+rVV10": 0.14, "HSE06-D3(BJ)": 0.16, "rev-vdW-DF2": 0.12, "RPBE": 0.0, "ωB97M-V on a cluster": 0.13}, "agreement": "The slab's 3 methods with dispersion span 0.04 eV, or 29% of r²SCAN+rVV10's value.", "zero_point_term_to_add_eV": {"r²SCAN+rVV10": 0.0}}, {"quantity": "adsorption energy", "definition": "The energy of the adsorbed complex less that of the reactants apart. It's negative where the gas binds, before it reacts. Only places near the reacting sites were searched.", "eV": {"r²SCAN+rVV10": -0.13, "HSE06-D3(BJ)": -0.13, "rev-vdW-DF2": -0.14, "RPBE": 0.08, "ωB97M-V on a cluster": -0.11}, "agreement": "The slab's 3 methods with dispersion agree on the sign, and span 0.01 eV, or 8% of r²SCAN+rVV10's value. RPBE, without dispersion, has the opposite sign to r²SCAN+rVV10.", "zero_point_term_to_add_eV": {"r²SCAN+rVV10": 0.0}}, {"quantity": "reaction energy", "definition": "The energy of the products apart less that of the reactants apart. It's negative where the step releases energy. The surface after was relaxed from this path's end, and may not be in its lowest form.", "eV": {"r²SCAN+rVV10": -1.46, "HSE06-D3(BJ)": -1.53, "rev-vdW-DF2": -1.6, "RPBE": -1.58, "ωB97M-V on a cluster": -1.63}, "agreement": "The slab's 3 methods with dispersion agree on the sign, and span 0.14 eV, or 10% of r²SCAN+rVV10's value. RPBE, without dispersion, has the same sign as r²SCAN+rVV10.", "zero_point_term_to_add_eV": {"r²SCAN+rVV10": 0.15}}, {"quantity": "reaction energy before anything leaves", "definition": "The energy of the path's end less that of the reactants apart.", "eV": {"r²SCAN+rVV10": -1.6, "HSE06-D3(BJ)": -1.69, "rev-vdW-DF2": -1.72, "RPBE": -1.5, "ωB97M-V on a cluster": -1.76}, "agreement": "The slab's 3 methods with dispersion agree on the sign, and span 0.12 eV, or 7% of r²SCAN+rVV10's value. RPBE, without dispersion, has the same sign as r²SCAN+rVV10.", "zero_point_term_to_add_eV": {"r²SCAN+rVV10": 0.15}}, {"quantity": "desorption energy of what leaves", "definition": "The energy of the products apart less that of the path's end. It includes the surface's relaxation afterwards, and no barrier to it was searched for.", "eV": {"r²SCAN+rVV10": 0.14, "HSE06-D3(BJ)": 0.16, "rev-vdW-DF2": 0.12, "RPBE": -0.07, "ωB97M-V on a cluster": 0.13}, "agreement": "The slab's 3 methods with dispersion agree on the sign, and span 0.04 eV, or 29% of r²SCAN+rVV10's value. RPBE, without dispersion, has the opposite sign to r²SCAN+rVV10.", "zero_point_term_to_add_eV": {"r²SCAN+rVV10": 0.0}}], "notes": ["A separate search over sites and conformers found no product of this equation alone that lies more than 0.05 eV below this path's."], "states": {"about": "All of these are r²SCAN+rVV10's, unless a key names another method. An atom's number is its place in the cell, and a bonded neighbour is any atom within about 1.3 times the sum of the covalent radii, which at a saddle can be a mere contact. Energies count from the surface before the step, with any arriving gas far away. Stiff vibrations are the harmonic ones above 1300 cm⁻¹, of the atoms around the reacting bonds alone. An atom's moment is that within its Voronoi cell. A slab's gap and edges are those of the whole thin slab at its k-points, surface states and underside included, so they aren't the material's own. Those points omit Γ, so they can overstate even the slab's gap, and serve only to compare states. Where a molecule has no bound empty level, its LUMO is a state of its box. The dipole is the whole cell's, and is positive where its positive end is on top. Bader's charges are left out where their basins were doubtful, and on a slab with covalent bonds between like atoms, where their signs can mislead. Hirshfeld's are on another scale, and are usually several times smaller. ", "in_order": [{"state": "the surface before the step", "is": "a minimum", "lengths_Å": {"Ge46–H64": 1.54}, "stiff_vibrations_per_cm": [2037], "bonded_neighbours_Å": {"Ge46": "H64 1.54, Ge40 2.44, Ge39 2.44, Ge37 2.44", "H64": "Ge46 1.54"}, "hirshfeld_charges_e": {"Ge46": 0.05, "H64": -0.06}, "gap_eV": {"r²SCAN+rVV10": 1.49, "HSE06-D3(BJ)": 1.82}, "band_edges_from_the_vacuum_eV": {"r²SCAN+rVV10": {"highest_filled": -4.69, "lowest_empty": -3.2}, "HSE06-D3(BJ)": {"highest_filled": -4.87, "lowest_empty": -3.05}}, "dipole_e_Å": 0.0}, {"state": "the arriving gas", "is": "a molecule of CF₃", "bonded_neighbours_Å": {"C73": "F74 1.32, F75 1.32, F76 1.32"}, "hirshfeld_charges_e": {"C73": 0.25}, "moments_muB": {"molecule": 1.0, "C73": 0.73}, "homo_lumo_gap_eV": {"r²SCAN+rVV10": 3.85, "HSE06-D3(BJ)": 4.78}}, {"state": "the adsorbed complex", "is": "a minimum off the path, the lowest that was found with the gas whole, which may lie at another site", "energy_eV": -0.13, "lengths_Å": {"C73–H64": 2.45, "C73–Ge46": 3.81}, "stiff_vibrations_per_cm": [1977], "bonded_neighbours_Å": {"Ge46": "H64 1.55, Ge39 2.44, Ge37 2.44, Ge40 2.44", "H64": "Ge46 1.55", "C73": "F75 1.32, F74 1.32, F76 1.32"}, "hirshfeld_charges_e": {"Ge46": 0.04, "H64": -0.08, "C73": 0.26}, "moments_muB": {"cell": 1.0, "C73": 0.67}, "gap_eV": {"r²SCAN+rVV10": 1.46, "HSE06-D3(BJ)": 1.77}, "dipole_e_Å": -0.06}, {"state": "the path's start", "is": "no minimum, but the point from which DFT's free relaxation began, as the potential's search placed it", "energy_eV": -0.1, "lengths_Å": {"C73–H64": 2.74, "Ge46–H64": 1.55}}, {"state": "the path's end", "is": "a minimum", "energy_eV": -1.6, "lengths_Å": {"C73–H64": 1.1, "Ge46–H64": 2.94}, "stiff_vibrations_per_cm": [1368, 1369, 3051], "bonded_neighbours_Å": {"Ge46": "Ge39 2.44, Ge40 2.44, Ge37 2.44", "H64": "C73 1.10", "C73": "H64 1.10, F75 1.34, F76 1.34, F74 1.34"}, "hirshfeld_charges_e": {"Ge46": 0.01, "H64": 0.03, "C73": 0.24}, "moments_muB": {"cell": 1.0, "Ge46": 0.53}, "gap_eV": {"r²SCAN+rVV10": 0.53, "HSE06-D3(BJ)": 0.86}, "dipole_e_Å": -0.29}, {"state": "the surface after the step", "is": "a minimum", "bonded_neighbours_Å": {"Ge46": "Ge39 2.44, Ge40 2.44, Ge37 2.44"}, "hirshfeld_charges_e": {"Ge46": 0.01}, "moments_muB": {"cell": 1.0, "Ge46": 0.6}, "gap_eV": {"r²SCAN+rVV10": 0.57, "HSE06-D3(BJ)": 0.9}, "band_edges_from_the_vacuum_eV": {"r²SCAN+rVV10": {"highest_filled": -4.7, "lowest_empty": -4.14}, "HSE06-D3(BJ)": {"highest_filled": -4.87, "lowest_empty": -3.97}}, "dipole_e_Å": -0.03}, {"state": "the leaving gas", "is": "a molecule of CHF₃", "lengths_Å": {"C73–H64": 1.09}, "stiff_vibrations_per_cm": [1366, 1368, 3107], "bonded_neighbours_Å": {"H64": "C73 1.09", "C73": "H64 1.09, F75 1.34, F76 1.34, F74 1.34"}, "hirshfeld_charges_e": {"H64": 0.06, "C73": 0.25}, "homo_lumo_gap_eV": {"r²SCAN+rVV10": 9.81, "HSE06-D3(BJ)": 10.63}}]}, "structures": {"about": "Positions in Å of the reacting groups and the atoms that hold them, with the vacuum along +z. The minima and saddles are r²SCAN+rVV10's. The slab is periodic in its plane, so two bonded atoms may be printed a cell apart.", "the path's start": "Ge37 2.00 8.09 14.06; Ge39 4.00 4.62 14.05; Ge40 6.00 8.09 14.06; Ge46 4.00 6.92 14.84; H64 4.01 6.91 16.39; C73 3.90 7.44 19.07; F74 2.62 7.77 18.98; F75 4.18 6.93 20.26; F76 4.67 8.48 18.81", "the path's end": "Ge37 2.00 8.08 14.07; Ge39 4.00 4.61 14.07; Ge40 6.00 8.08 14.07; Ge46 4.01 6.92 14.85; H64 3.60 8.17 17.48; C73 3.33 8.60 18.45; F74 1.99 8.68 18.58; F75 3.80 7.85 19.45; F76 3.84 9.83 18.57"}, "run_times": ["search for the step's paths with the learned potential PET-MAD and D3(BJ) (76 atoms): 685 s on 16 vCPUs (Intel Xeon).", "starts for a second search with the learned potential PET-MAD and D3(BJ) (76 atoms): 211 s on 8 vCPUs (AMD EPYC).", "searches for saddles and their ends with a learned potential, and not DFT (76 atoms): 34 s on one shared H100.", "single points on a second search's paths with the learned potential PET-MAD and D3(BJ) (76 atoms): 67 s on 4 vCPUs (AMD EPYC).", "search for the lowest product with the learned potential PET-MAD and D3(BJ) (76 atoms): 66 s on 16 vCPUs (AMD EPYC).", "first guesses at the step's saddles with the learned potential PET-MAD and D3(BJ) (76 atoms): 200 s on 16 vCPUs (AMD EPYC).", "relaxations with a learned potential, and not DFT (71 atoms): 6 s on one shared H100.", "checks of the proposed structures with the learned potential PET-MAD and D3(BJ) (76 atoms): 42 s on 8 vCPUs (AMD EPYC).", "single points of a molecule or a capped cluster in HSE06-D3(BJ), ωB97M-V, r²SCAN+rVV10, in a triple-zeta basis, in PySCF, 4 runs (4 to 14 atoms): 27 to 223 s each on 8 vCPUs (AMD EPYC).", "single points of a molecule or a capped cluster in HSE06-D3(BJ), ωB97M-V, r²SCAN+rVV10, in a triple-zeta basis, in PySCF, 2 runs (18 atoms): 298 to 529 s each on 16 vCPUs (AMD EPYC)."]}